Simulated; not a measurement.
{"formula": "Li6Eu5Sn9", "space_group": "Cmcm", "property": "Mössbauer parameters", "of": {"nucleus": "151Eu"}, "method": {"name": "r²SCAN", "program": "dft", "known_error": "In our tests its isomer shifts missed 26 measured ones by 1.3 mm/s on average, of a range of 14."}, "notes": ["The parameters are for atoms at rest. Velocities are for the γ ray of 21.54 keV. The coupling is eQVzz, for the ground level's tabulated quadrupole moment Q of +903 mb (Stone, IAEA, INDC(NDS)-0833, 2021). A site's number counts its element's sites in the structure's order.", "The isomer shift is against EuF₃, from the density at the nucleus by a straight line that is fitted to the measured shifts of 26 sites. It spreads the shifts of Eu(II) about half as widely again as they are measured. For Eu(III) it has held only in oxides and a fluoride. Beside Cl and Br, r²SCAN left that ion partly divalent, and its shift 4 mm/s too low. We haven't compared this nucleus's calculated couplings with measured ones.", "Spin–orbit coupling is left out, which can move the gradients at and beside Eu and Sn. In our tests it moved some heavy elements' by next to nothing, and Bi's in Bi₂Se₃ by over half.", "The gradients are those of the magnetic state, whose order, uneven filling of the orbitals or slight distortion can give a site a gradient or an asymmetry that the structure's symmetry forbids.", "In a metal, Eu that is really trivalent or of intermediate valence can come out too nearly divalent, with a shift that is several mm/s too low.", "The remaining notes are on the crystal's structure and ground state.", "r²SCAN puts Eu's filled 4f levels too high, which narrows the gap of a compound of divalent Eu or closes it, and its volume can be 5% too small.", "r²SCAN can choose the wrong magnetic order in a metal."], "caution": "The crystal's structure or ground state is in some doubt; see the notes after the results.", "values": {"sites": {"Eu1": {"isomer_shift_mm_per_s": -10.3, "quadrupole_coupling_mm_per_s": 3.83, "Vzz_1e21_V_per_m2": 3.05, "asymmetry": 0.31, "Vzz_axis": "along c"}, "Eu2": {"isomer_shift_mm_per_s": -11.3, "quadrupole_coupling_mm_per_s": -7.48, "Vzz_1e21_V_per_m2": -5.95, "asymmetry": 0.7, "Vzz_axis": "along b"}, "Eu3": {"isomer_shift_mm_per_s": -10.7, "quadrupole_coupling_mm_per_s": -7.06, "Vzz_1e21_V_per_m2": -5.62, "asymmetry": 0.07, "Vzz_axis": "along c"}, "Eu4": {"isomer_shift_mm_per_s": -9.9, "quadrupole_coupling_mm_per_s": -5.09, "Vzz_1e21_V_per_m2": -4.05, "asymmetry": 0.78, "Vzz_axis": "at 46° to its shortest bond (to Sn)"}}, "mean_isomer_shift_mm_per_s": -10.4}, "structure": {"cell": {"a": 4.796, "b": 28.866, "c": 15.04}, "sites": [["Li", "8f", 0, 0.099, 0.153], ["Li", "8f", 0, 0.1615, 0.5246], ["Li", "8f", 0, 0.2645, 0.0541], ["Eu", "4c", 0, 0.2006, 0.25], ["Eu", "4c", 0, 0.3422, 0.25], ["Eu", "4c", 0, 0.4914, 0.25], ["Eu", "8f", 0, 0.4326, 0.0062], ["Sn", "4c", 0, 0.6108, 0.25], ["Sn", "8f", 0, 0.0077, 0.0948], ["Sn", "8f", 0, 0.0886, 0.6538], ["Sn", "8f", 0, 0.2329, 0.6524], ["Sn", "8f", 0, 0.3296, 0.593]], "relaxed_in": "r²SCAN", "starting_structure": "a measured one from the Crystallography Open Database"}, "ground_state": {"method": "r²SCAN", "program": "dft", "energy_above_hull_meV_per_atom": 0, "magnetic_order": "ferrimagnetic", "kind_of_order_is_decided_in_this_method": false}, "notes_on_the_results": {"notes": ["No hyperfine field is given, since in our tests at Eu and Gd its contact part was 3 to 8 times the whole measured field.", "The remaining notes are on the crystal's structure and ground state.", "The magnetic order is undecided, since the lowest states are too close to rank with confidence.", "Spin–orbit coupling takes the ground state's density of states at the Fermi level from 0.34 to 0.83 per eV per atom. So large a change may come from a sharp peak, and is then unreliable."]}, "run_times": {"this_property": ["r²SCAN single point with electric field gradients, 2 runs (40 atoms, spin-polarised): 4.4 min (81 k-points) and 8.6 min (144 k-points) on 16 vCPUs (AMD EPYC)."]}}